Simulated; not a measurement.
{"formula": "LaSn2Bi", "space_group": "P4/mmm", "property": "electric field gradients and quadrupole couplings", "method": {"name": "r²SCAN+rVV10", "program": "dft", "known_error": "In our tests on 74 crystals, 83 quadrupole couplings of various elements lay typically 10% from the measured ones, and within 25% four times in five, though small ones can be far off."}, "notes": ["The gradients are for atoms at rest. Vzz is the tensor's principal value of largest size. A coupling is the size of eQVzz/h, for the isotope's tabulated quadrupole moment Q (Stone, IAEA, INDC(NDS)-0833, 2021, and for Bi arXiv:2503.19488). The gradients are calculated with harder PAW data than usual, which can change the gradients at elements other than Bi by about a tenth.", "Spin–orbit coupling is left out, which can move the gradients at and beside Sn and Bi. In our tests it moved some heavy elements' by next to nothing, and Bi's in Bi₂Se₃ by over half."], "caution": "Some of these results are doubtful; see the notes after them.", "values": {"sites": {"La": {"Vzz_1e21_V_per_m2": 2.02, "asymmetry": 0.0, "isotope": "139La", "quadrupole_coupling_size_MHz": 10.1, "highest_NQR_line_MHz": 2.16}, "Sn": {"Vzz_1e21_V_per_m2": 18.5, "asymmetry": 0.0}, "Bi": {"Vzz_1e21_V_per_m2": 69.3, "asymmetry": 0.0, "Vzz_axis": "along c", "isotope": "209Bi", "quadrupole_coupling_size_MHz": 707, "highest_NQR_line_MHz": 118}}}, "structure": {"cell": {"a": 4.77, "c": 5.016}, "sites": [["La", "1a", 0, 0, 0], ["Sn", "2e", 0, 0.5, 0.5], ["Bi", "1c", 0.5, 0.5, 0]], "relaxed_in": "r²SCAN+rVV10", "starting_structure": "a calculated one from the Alexandria database"}, "ground_state": {"method": "r²SCAN+rVV10", "program": "dft", "energy_above_hull_meV_per_atom": 58, "magnetic_order": "none"}, "notes_on_the_results": {"notes": ["By Löwdin's projections, Bi's p orbital along the axis of Vzz holds 0.91 electrons, and the two across it 1.14 each on average. These counts move charge from anions to cations, so they compare only between sites with like neighbours, and to about 0.03 electron. In our tests such counts followed large changes of a gradient, but not always those of about 10%.", "At La and Sn, a coarser mesh of k-points may change the gradient by up to a quarter, or by 0.04 × 10²¹ V/m² where it is small."]}, "run_times": {"this_property": ["r²SCAN+rVV10 single point with electric field gradients, 2 runs (4 atoms, 800 eV cutoff): 15 s (3,528 k-points) and 30 s (8,670 k-points) on 16 vCPUs (AMD EPYC).", "r²SCAN+rVV10 single point (4 atoms, 1,764 k-points): 41 s on 4 vCPUs (Intel Xeon).", "Together these used 15 vCPU-minutes."]}}